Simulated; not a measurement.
{"formula": "CeP2S6", "space_group": "P4_2/m", "property": "relaxed structure and formation energy", "method": {"name": "r²SCAN+rVV10", "program": "dft", "known_error": "On compounds with a large volume per atom in our tests, it missed measured formation enthalpies by 0.06 eV per atom and volumes by 1.7% on average. Its competing phases and elements may have used any of our builds. Put on one zero, their energies agreed within 0.13 meV per atom in nine of ten, but about one magnetic run in fifty ended in another state."}, "notes": ["A learned potential took the relaxation's first steps, and DFT finished it. No distortion of lower symmetry was looked for, except any that an order of spins or orbitals brings, so the crystal may be unstable against one.", "The hull is built from a list of measured and predicted phases of these elements, in the same method. Most of those were relaxed by a learned potential and then loosely by DFT, which in a few left the potential's cell as it was.", "A label such as S1 counts that element's sites, in the structure's order.", "The formation energy is relative to fcc Ce, black P (measured enthalpies usually start from red P or else from white P, which lies higher) and orthorhombic S₈.", "Our list of phases has no other structure of this formula, so none was compared.", "r²SCAN leaves the 4f electron of trivalent Ce at the Fermi level, which can make an insulator a metal. A partly filled 4f shell has several states in r²SCAN, and a calculation can end in one that is up to 0.1 eV per atom above the lowest."], "caution": "Some of these results are doubtful; see the notes after them.", "structure": {"cell": {"a": 6.809, "c": 9.843}, "sites": [["Ce", "2e", 0, 0, 0.25], ["P", "4j", 0.0617, 0.347, 0], ["S", "4j", 0.1821, 0.8268, 0], ["S", "8k", 0.2215, 0.3209, 0.1707]], "relaxed_in": "r²SCAN+rVV10", "before_relaxation": {"source": "a guess, made by putting other elements into another crystal's structure, and relaxing or resizing it with learned potentials", "space_group": "P4_2/m", "cell": {"a": 6.998, "c": 9.797}, "sites": [["Ce", "2e", 0, 0, 0.25], ["P", "4j", 0.0587, 0.3487, 0], ["S", "4j", 0.1737, 0.8254, 0], ["S", "8k", 0.2101, 0.3186, 0.1725]]}}, "values": {"formation_energy_eV_per_atom": -0.896, "energy_above_hull_meV_per_atom": 21, "cohesive_energy_eV_per_atom": 4.22, "band_gap_eV": 1.0, "gap_is_direct": false, "least_direct_gap_eV": 1.01, "density_g_per_cm3": 2.87, "volume_Å3_per_atom": 25.35, "magnetic_order": "none", "dimensions_of_bonding": 3, "is_polar": false, "nearest_neighbours_Å": {"P–S": 2.01, "Ce–S": 2.77}, "neighbours": {"Ce": "8 S (4 at 2.77 and 4 at 3.00 Å) [CeS₈ triangular dodecahedron]", "P": "3 S (2 at 2.01 and 1 at 2.04 Å) and 1 P at 2.25 Å", "S1": "1 P at 2.04 Å and 2 Ce at 3.00 Å", "S2": "1 P at 2.01 Å and 1 Ce at 2.77 Å"}, "lowest_mixture_of_other_formulas": [{"formula": "CePS4", "space_group": "I4_1/acd", "share_of_atoms": 0.606, "formation_energy_eV_per_atom": -1.267, "structure_is_from": "the Materials Project"}, {"formula": "P4S7", "space_group": "P2_1/c", "share_of_atoms": 0.222, "formation_energy_eV_per_atom": -0.223, "structure_is_from": "the Materials Project"}, {"formula": "Ce(P2S6)2", "space_group": "I4_1/a", "share_of_atoms": 0.172, "formation_energy_eV_per_atom": -0.58, "structure_is_by_analogy": true}], "energy_above_that_mixture_meV_per_atom": 21}, "notes_on_the_results": {"notes": ["Through its 8 S, Ce shares edges with 2 Ce and 4 P. Through its 3 S, P shares edges with 2 Ce.", "The relaxed crystal is itself among the listed phases, one built by analogy with a form of UP₂S₆.", "No moments survive from a start with parallel spins.", "The band gap is indirect, from R to Z. The least direct gap lies at R.", "At its size, the gap in r²SCAN+rVV10 is typically 20 to 40% too narrow, by our tests, and can be under half the real one.", "Its Ce comes out tetravalent, with no moment, which is doubtful in a compound without N, O, F or Cl: in our tests Ce was trivalent in all 30 such compounds that had a gap and a measured structure, though most of their formulas ask for that. So the real crystal, if it exists, may have moments on Ce, and then a narrower gap or none, whatever the method's usual error."]}, "run_times": {"relaxation_and_ground_state": ["The learned potential PET-MAD, first guess at the structure, which DFT may not use (18 atoms): 14 s on 4 vCPUs (AMD EPYC).", "r²SCAN+rVV10 single point, 2 runs (18 atoms): 9 s (36 k-points, spin-polarised) and 18 s (96 k-points) on 16 vCPUs (Intel Xeon).", "r²SCAN+rVV10 relaxation (18 atoms, 36 k-points, 6 steps): 13 s on 16 vCPUs (Intel Xeon).", "r²SCAN+rVV10 single point with band energies, 2 runs (18 atoms, 36 k-points): 6 s (bands at 38 k-points) and 7 s (bands at 18 k-points) on 16 vCPUs.", "Together these used 15 vCPU-minutes."]}}